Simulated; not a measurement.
{"formula": "Bi2O3", "space_group": "P-3m1", "property": "refractive index and optical absorption", "method": {"name": "r²SCAN by independent particles, moved to HSE06's gap, without excitons, local fields, phonons or spin–orbit coupling", "program": "dft", "known_error": "In our tests on 54 crystals with direct gaps over 1.2 eV, it missed the refractive index measured below the gap by 3% on average, while Abbe numbers were about a quarter too high, and absorption near the edge was often only half the measured."}, "notes": ["The onsets share the error of HSE06's gap. In our tests on 56 compounds of Tl, Pb or Bi, HSE06 without spin–orbit coupling missed the measured gap by 0.5 eV on average, and was usually too wide.", "The remaining notes are on the crystal's structure and ground state.", "The gap in r²SCAN is typically 20 to 30% too narrow, by our tests.", "With spin–orbit coupling a gap in r²SCAN is usually too narrow, so it needn't be nearer the real one than the gap without."], "caution": "Some of these results are doubtful; see the notes after them.", "structure": {"cell": {"a": 3.861, "c": 5.933}, "sites": [["Bi", "2d", "1/3", "2/3", 0.2443], ["O", "1a", 0, 0, 0], ["O", "2d", "1/3", "2/3", 0.6311]], "relaxed_in": "r²SCAN", "starting_structure": "a calculated one from the Alexandria database"}, "values": {"refractive_index_at_long_wavelengths": 2.69, "electronic_permittivity": 7.23, "refractive_index_at_589_nm": 2.92, "refractive_index_at_589_nm_by_polarisation": {"across c": 2.94, "along c": 2.9}, "birefringence_at_long_wavelengths": 0.038, "birefringence_at_589_nm": 0.035, "abbe_number": null, "onset_of_direct_absorption_at_1_per_μm_eV": 2.44, "onset_above_band_gap_eV": 0.46, "onset_of_direct_absorption_at_10_per_μm_eV": 3.11, "direct_absorption_at_589_nm_per_μm": 0, "efficiency_of_an_ideal_solar_cell_0.5_μm_thick_by_direct_absorption_percent": 10.5}, "measured": ["Measured on Bi2O3 (P21/c): refractive index 2.45 (at 589 nm).", "Measured on Bi2O3 (monoclinic, P21/c): refractive index 2.45 (at 589 nm, only one index listed).", "Measured on Bi2O3 (α (bismite), P21/c): refractive index 2.42 (at 589 nm)."], "ground_state": {"method": "r²SCAN", "program": "dft", "energy_above_hull_meV_per_atom": 104, "magnetic_order": "none"}, "notes_on_the_results": {"notes": ["Every transition is moved up by 0.50 eV, which makes the least direct gap 2.43 eV, as in HSE06. The band gap in HSE06 is 1.98 eV, and without phonons nothing is absorbed between the two.", "The transition across r²SCAN's least direct gap, at L, is allowed: its Kane energy 2|p|²/m is 1.17 eV, as a mean over polarisations (1.0 across c and 1.5 along c).", "The polarisations' onsets lie close together: their spread, from where one reaches 1 per μm to where all do, is 0.01 eV.", "Up to 9 eV, the mean ε₂, smoothed by 0.1 eV, has peaks of 9.3 at 4.6 eV, 8.6 at 5.3 eV and 10 at 7.1 eV.", "The mean index rises by 0.2770 from 656 to 486 nm, for an Abbe number of 7.0, which doesn't count, since the crystal absorbs at or near those wavelengths.", "Sunlight (AM1.5G) offers 15.0 mA/cm² above the band gap of 1.98 eV, of which a film 500 nm thick on a mirror, with no reflection at its front, absorbs 6.8 by direct transitions. With only the radiative loss of a perfect absorber with that gap, a film's efficiency would be 10.5%. With so indirect a gap a real film also absorbs with a phonon's help, as silicon does, and could be far more efficient.", "Spin–orbit coupling, which is left out, narrows the least direct gap by 0.32 eV, and may move the onsets by as much. A solar cell's efficiency could be far from this one.", "The remaining notes are on the crystal's structure and ground state.", "The crystal lies 104 meV per atom above another structure of this formula, a measured one (COD 1526458) in space group P2_1/c."]}, "run_times": {"this_property": ["HSE06 single point with band energies (5 atoms, 240 k-points, bands at 2 k-points): 12 s on 16 vCPUs (Intel Xeon).", "r²SCAN single point with independent-particle optics (5 atoms, 245 k-points, 41 bands, k·p interpolation between the k-points): 15 s on 4 vCPUs (Intel Xeon).", "r²SCAN single point with independent-particle optics (5 atoms, 245 k-points, 1 k-point for the optics, 9 empty bands): 5 s on 4 vCPUs (Intel Xeon).", "Together these used 4.5 vCPU-minutes."]}}